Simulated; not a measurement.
{"formula": "BaZnO2", "space_group": "R-3m", "property": "band gap", "method": {"name": "HSE06, without phonons or spin–orbit coupling, but for the values that name the coupling", "program": "dft", "known_error": "In our tests on 31 oxides and halides of Zn, Cd, Ga, In, Ge, Sn or Sb, HSE06's gap was nearly always narrower than the measured one, by 0.55 eV on average."}, "notes": ["HSE06's band edges were sought on its k-mesh, at points where the ground state's bands lie at or near their edges, and where its own levels pointed to a narrower gap. So a place that symmetry doesn't fix is usually taken from those bands, and is only rough.", "Coordinates of k are in the reciprocal axes of the conventional cell."], "caution": "The crystal's structure or ground state is in some doubt; see the notes after the results.", "structure": {"cell": {"a": 4.107, "c": 18.247}, "sites": [["Ba", "3a", 0, 0, 0], ["Zn", "3b", 0, 0, 0.5], ["O", "6c", 0, 0, 0.4045]], "relaxed_in": "r²SCAN", "starting_structure": "a calculated one from the Alexandria database"}, "values": {"band_gap_eV": 3.88, "gap_type": "indirect", "valence_top_at": "zone-boundary point k = (0.5, 0, 0.5)", "conduction_bottom_at": "Γ", "least_direct_gap_eV": 4.59, "least_direct_gap_at": "near k = (0.03, 0, 0.48)", "band_gap_with_spin_orbit_eV": 3.86}, "ground_state": {"method": "r²SCAN", "program": "dft", "energy_above_hull_meV_per_atom": 155, "band_gap_eV": 2.85, "magnetic_order": "none"}, "notes_on_the_results": {"notes": ["The gap with spin–orbit coupling is HSE06's, less the 0.02 eV that the coupling takes from the gap in r²SCAN on this structure.", "The remaining notes are on the crystal's structure and ground state.", "The crystal lies 155 meV per atom above another structure of this formula, a measured one (COD 1540010) in space group P3_121."]}, "run_times": {"this_property": ["HSE06 single point with band energies (4 atoms, 108 k-points, bands at 4 k-points): 9 s on 16 vCPUs (AMD EPYC).", "r²SCAN+SOC single point with band energies (4 atoms, 108 k-points, with a search for the band edges over many further k-points): 5 s on 16 vCPUs (AMD EPYC).", "Together these used 3.7 vCPU-minutes.", "Of these, the runs added for a study of the band edges with spin–orbit coupling (methods run: r²SCAN+SOC) used 80 vCPU-seconds.", "A calculation may also rest on runs that weren't added for it."]}}